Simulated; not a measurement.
{"film": "Co", "face": "Co(0001)", "precursor": "CoCp2", "co_reactants": ["O2", "CH3OH"], "abbreviations": {"CpH": "cyclopentadiene, C5H6", "Cp": "cyclopentadienyl, C5H5"}, "about": "A calculated cycle of thermal atomic layer deposition (ALD), in growth on one face of the film itself, so it says nothing of nucleation on another material. Its values are calculated, and use a measurement only where they say so. The precursor and the process may never have been tried, and volatility wasn't calculated. * marks an adsorbed species, (g) a gas and (s) a solid. Formulas show which atoms are joined, and no multiple bonds.", "caveat": "In rev-vdW-DF2's tests of this slab with Cl, CO and an adatom, a finer k-mesh than the energies' moved an energy of adsorption by up to 0.02 eV (1.2%), a wider cell (where the site was the same) by 0.01 eV (0.7%), and more held layers by 0.02 eV (0.9%), where the percentages are of those energies' mean size. r²SCAN+rVV10 makes the clean slab a stronger magnet than rev-vdW-DF2 does (1.80 μB an atom against 1.67), and can stand apart on it: counted from CH₄ and H₂, it puts a C atom 0.67 eV higher, against at most 0.13 on the pure metals without spin.", "series": ["Thermal ALD on Co(0001) with O2 and then CH3OH, in which the metal's precursor changes", "Thermal ALD on Co(0001) from CoCp2, in which the co-reactant changes", "Thermal ALD from CoCp2 and O2 and then CH3OH, in which the film or its face changes"], "conditions": "CoCp2 at 10 Pa for 2 s, then O2 at 100 Pa for 10 s, then CH3OH at 100 Pa for 10 s, each followed by 5 s in vacuum.", "method": {"slab": "The slab was cut from the crystal at rev-vdW-DF2's lattice (a = 2.478, c = 4.003 Å), and is 6.0 Å thick, with its lowest 50% of atoms held. It's a magnet in rev-vdW-DF2, with up to 1.7 μB on an atom, and the learned potentials that proposed its structures take no spin.", "dft": "Plane-wave PAW DFT in our DFT code. Each adsorbed fragment and each step was calculated alone on a slab about 11 to 14 Å wide. Learned potentials proposed poses and paths, and rev-vdW-DF2 gave the structures and the adsorbates' harmonic vibrations. r²SCAN+rVV10, optB88-vdW and RPBE are single points on those. optB88-vdW is close kin to rev-vdW-DF2, so their agreement shows little. RPBE has no dispersion, and can leave a molecule unbound on those structures, which acts as a false barrier to its landing, so its kinetics means little for bulky precursors.", "network": "The steps were listed by rule: the loss of each ligand, the scissions of small fragments, chosen transfers of H and of ligands, and the ways to volatile products. A step outside that list may be faster. A metal complex or silane that any of our cycles doses is taken only in the pose in which it lands, even where a step makes it on the face. Some have a form that is lower by 0.2 to about 2 eV, so such a step can be far too slow. A larger ligand breaks down only by the one or two routes that a rough search with the learned potential PET-MAD found easiest, and takes H in one order. That choice matters: for one Ru precursor, adding other cycles' carbon fragments cut the growth 7 to 600 times, and the precursor's own deposition thousands of times.", "rates": "Harmonic transition-state theory, on the adsorbates' own modes less a saddle's lowest, with those under 50 cm⁻¹ raised to that, and ideal gases with their full entropy. There's no tunnelling, and equivalent paths count once. Diffusion and a molecule's landing in its adsorbed state are assumed to have no barrier. An atom joins or leaves a solid, with no barrier, as a bare adatom. On a flat face a lone one usually lies well above the solid, so the last ligand may leave more easily at a real step or island. A metal atom can also do so with one of the face's O, as at a kink, and in a further run with one halogen. Either can give etching, which may or may not be real. Where DFT's layers of a compound film's own elements, or of Al or Zn, gather into islands, atoms also pass straight between those and the solids, which can speed etching as well as growth, though a step's values are a lone adatom's. Other atoms first have to leave theirs.", "simulation": "Our own mean-field rate equations, with 15 sites a nm² and nothing fitted to measurements, ran from the clean face for up to 100 cycles. Residues can go on building up for thousands, so even a growth that isn't marked as still changing may later fall, or stop. By-products never return, one with a metal, Si or B but no C or H leaves no faster than its vapour pressure in that functional allows (where it isn't also a reactant, and the calculated solids and 100 Pa of O2 can make it up; RPBE's is often many powers of ten above the others', and can give false etching), and the face keeps its structure. In a cycle, residues stay on top and block the face, and a solid that their chemical potentials favour is only noted. The precursor was also run by itself, on the steps that all its cycles on this face share, and once more with its metal's carbides, nitrides, oxides and phosphides free to grow and one atomic layer of the film within reach. Any carbon of its own can also become graphite, with no barrier, in a third such run, and in no other. In those three its own O, and its N except on a nitride, are crowded as its other fragments are. No other solid has a surface of its own, so the model can miss the growth of an oxide that ends a real window. The cycles ended sooner only where they repeated exactly, or were very slow to integrate. Any others are marked as still changing if their deposit varied by over 5% plus 0.005 atoms a nm² in the last 30, unless they swing. A swing's mean can depend on the time steps. Bare foreign adatoms that are under 1e-20 a site name no solid, unless the face also holds islands of them, or bare carbon chains.", "crowding": "A fragment's binding weakens as in DFT's layers of it, or of one with the same two or more atoms other than H, and steeply beyond the densest, which a small cell can make too sharp for a large ligand. Any other, and NH3, is raised by the layer's spreading pressure times its van der Waals footprint, and if it's volatile by at most its binding. Any attraction in DFT's layers is left out, unless single atoms gather into islands. A gas with a calculated vapour pressure counts as volatile above 1e-4 Pa, a sharp switch that can itself start or stop the growth. Only this cycle's own layers lend their curves, so another cycle on this face may crowd the same fragment differently. A molecule that may lie on top of the layer takes almost no room, so one that evaporates slowly can pile up past a layer. A metal complex's saddle is raised as its reactants are, and any other by the mean of its two sides. There are no hydrogen bonds between unlike species, so NH3 and H2O are hindered too much. In 5678 of our rev-vdW-DF2 calculations of a fragment or a saddle in a layer of another, made after this rule was chosen, the mean rise was 0.52 eV, and 0.80 eV by this rule, whose mean error was 0.50 eV (77% of the rises' mean size). 40% of those layers were of O, CO, Cl or F, and 75% on pure metals. A full layer can jam, since a step's products need their whole size in it, which can give a false lack of growth. Growth can be very sensitive to those sizes: making one residue 7% smaller cut one cycle's a hundredfold, and giving fragments that differ only in H their own sizes, in place of one, moved some onsets by over 200 K, in several functionals alike. The model also assumes that H crowds only H, that bare metal atoms crowd only each other, that a co-reactant's own O, N, halogen, Si, B, Al or Zn species crowd only each other (but for O beside a halide or oxide precursor), and that all the rest crowd each other. In DFT's layers those groups do crowd each other. The assumption stands in for a real layer's defects and for reactions on top of it, so the groups' amounts can add up to more than a real face holds. One further run has a single group. Where a layer was calculated in two cells, and its lone fragment binds more strongly in the wider one than in the narrower, that gain is left out, as is any smaller repulsion."}, "checks_against_measurements": ["This model missed our pass mark against published processes (70% of each outcome right, and temperatures within 50 K, better than guessing their median and 75% in order). So did an earlier version, whose cases guided its changes. It ran at its own doses, on flat faces, and is fitted to no case, but wasn't built blind to any. Growth counted, self-limited or not, at any temperature that the paper tried, unless one foreign solid stayed favoured. The figures are rev-vdW-DF2's. Its new cases are too few for a pass. Of 6 processes that grew the metal, it grew it in 3, but all of those are just old cases with one more dose. In 6 that grew an oxide or a nitride, it grew no metal, but nothing else either. For 7 precursors, its temperatures of decomposition were a mean 219 K from the published ones (42% of the absolute temperature; +162 K with its sign), or 120 K (23%; +40 K) if their carbon can become graphite, against 85 K for guessing their median. Many of the published ones are only upper bounds, and one is disputed. On the old cases, which are no test of the changes, it grew the metal in 19 of the 24 that did (RPBE in 4, and rev-vdW-DF2 in 2 if every adsorbate crowds every other), and wrongly in 3 of the 11 that didn't. It was off by 78 K (16%; +58 K) in 18 lowest reported temperatures of growth, against 47 K for guessing, and by 267 K (50%; +255 K) in 8 of decomposition, or 126 K (24%; +37 K) with graphite, against 86 K. Temperatures outside 50 to 650 °C count as those ends, and without graphite 9 of the 15 precursors didn't decompose below 650 °C. Most of the processes that grew the metal burn the ligands of Ru, Rh or Ir, and none confirms the model's growth from a chloride, or of a silicide or an aluminide.", "The model also missed our pass mark on published processes for Co, Cu, Ni, Pt, W and four nitrides, with no silicide or aluminide among them. They were listed beforehand, but the model was then changed after runs on closely related cycles, and a few weren't calculated. In rev-vdW-DF2 it grew the metal in 13 of 15 that did (7 if every adsorbate crowds every other, and 4 in RPBE), though two of those were only a Cu precursor's own decomposition. The count stayed at 13 until more of nitrogen's steps were added, which made it 14, but that came after these results had been seen, so the gain is no test. It grew the metal in just 2 of 12 more that had been set aside as poorer tests. It grew a conducting nitride in 2 of 10 that did, and only from 450 °C. Of 28 that gave an oxide, another nitride or nothing, it wrongly grew the conductor in 11 (4 with that crowding), and nothing in 14. With O₂ or O₃ as the only co-reactant, all 12 processes of Co, Cu, Ni and W really gave oxides, but it gave the metal in 7. It was off by a mean 122 K (23% of the absolute temperature; +89 K with its sign) in 11 lowest reported temperatures of growth, most of all on the nitrides, against 79 K for guessing their median. In 11 temperatures of decomposition, many only bounds and none on Cu or Ni, it was off by 264 K (51%; +264 K), or 135 K (26%; +84 K) with graphite, against 66 K. Those figures count as 650 °C the 2 that didn't grow below that, and the 7 that didn't decompose (1 with graphite).", "Against the tabulated enthalpies of 26 whole reactions of 12 precursors (halides, carbonyls and RuO₄), for each molecule of precursor, the mean absolute error was 1.57 eV (47% of the mean size) in rev-vdW-DF2, 1.59 (47%) in r²SCAN+rVV10, 1.94 (57%) in optB88-vdW and 1.76 (52%) in RPBE. Every one was too far uphill in every method, so the methods' spread doesn't show this error. VASP repeated three of them in all but RPBE, and was a further 0.05 to 0.36 eV uphill (2% to 13% of the error). In rev-vdW-DF2, 93 differences between them of over 0.3 eV (5.1 on average) were 15% off, and 95% had the right sign. So rev-vdW-DF2 missed our pass mark (0.5 eV and 15%). For 3 that burn two precursors' ligands, the mean absolute error was 5.53 eV (8.9% of the mean size) in rev-vdW-DF2, 4.46 (7.1%) in r²SCAN+rVV10, 5.67 (9.1%) in optB88-vdW and 4.88 (7.8%) in RPBE. So rev-vdW-DF2 missed our pass mark (the same).", "Against 15 barriers of small molecules on Ru, Rh, Ir and NiAl, derived from measurements (three are those of functionals that match molecular beams, one of them RPBE), the mean absolute error was 0.41 eV (46% of the mean size) in rev-vdW-DF2, 0.50 (55%) in r²SCAN+rVV10, 0.35 (39%) in optB88-vdW and 0.16 (18%) in RPBE. On average rev-vdW-DF2 put the 7 from the gas 0.56 eV (77%) too low, the 5 splittings on the surface 0.29 eV (31%) too low and the 3 recombinations 0.28 eV (22%) too high. In rev-vdW-DF2, 29 differences between them of over 0.2 eV (0.87 on average) were 58% off, and 86% had the right sign. So rev-vdW-DF2 missed our pass mark (0.2 eV and 25%, with differences under 50% off and 85% right in sign). RPBE met it. Trends between faces are barely tested. No measured case had a halogen, a precursor or a large ligand, or was on Mo or a silicide.", "Against 9 binding energies of H, O and small molecules on Ru, Rh and Ir, derived from measurements, the mean absolute error was 0.33 eV (29% of the mean size) in rev-vdW-DF2, 0.49 (43%) in r²SCAN+rVV10, 0.33 (29%) in optB88-vdW and 0.29 (25%) in RPBE. In rev-vdW-DF2, all of them were too strong. RPBE's error is mostly that of NH₃ and two alkanes, which it binds too weakly or not at all. In rev-vdW-DF2, 7 differences between them of over 0.2 eV (0.61 on average) were 25% off, and 100% had the right sign. So rev-vdW-DF2 missed our pass mark (0.2 eV and 25%, with differences under 50% off and 85% right in sign). Trends between faces are barely tested. No measured case had a halogen, a precursor or a large ligand, or was on Mo or a compound."], "this_network": {"fragments": 78, "steps": {"with a saddle": 132, "with no saddle on their lowest proposed path": 2, "with an estimated top": 4}, "layers": 12}, "how_steps_are_given": "Each functional's list is the reaction energy and the barrier (electronic, in eV), and log10 of the rate constant per second at 200, 300 and 400 °C. All are for the bare face, and count from reactants that lie apart, so crowding changes them. A rate is the constant times each reactant's coverage, and a landing's is for one site at its dose's pressure. The bonds and the prefactor are rev-vdW-DF2's, and the prefactor goes with the electronic barrier at 300 °C. The lists of fastest steps rank only scissions, chosen transfers and desorption, and not additions or most other reverse steps, which may be faster.", "cycle": {"simulation": "rev-vdW-DF2's at 300 °C", "outcome": "self-limited growth", "its last cycle's balance for each Co atom, to two figures, without traces but with side reactions, which an endless supply of gas can make huge": "CoCp2(g) + 250 CH3OH(g) + 15 O2(g) → Co(s) + 19 CO2(g) + 0.076 HCHO(g) + 240 CO(g) + 500 H2(g) + 1.1 H2O(g)", "route": "One closed route along that cycle's net flows, for one unit of Co. Others run beside it, so its net reaction needn't be the balance. On balance this route takes up no CH3OH.", "net": {"reaction": "CoCp2(g) + 10 O2(g) → Co(s) + 10 CO2(g) + 5 H2(g)", "electronic energy, and free energy at 200, 300 and 400 °C with each gas at 1 bar, in eV": {"rev-vdW-DF2": [-41.04, -43.48, -43.88, -44.29], "r²SCAN+rVV10": [-40.23, -42.67, -43.06, -43.48], "optB88-vdW": [-41.33, -43.76, -44.16, -44.58], "RPBE": [-40.58, -43.02, -43.42, -43.83]}, "agreement": "The functionals agree on the sign at 300 °C, where they differ by up to 1.10 eV, or 3% of its mean size.", "by_other_methods": {"about": "Enthalpy at 298 K, partly from measurement. The gases and the solid's free atoms are in each method, in Gaussians, with rev-vdW-DF2's vibrations. The atoms condense by their elements' measured enthalpies of sublimation (CRC Handbook, 2000), and a compound forms from its elements in rev-vdW-DF2. It has no spin–orbit coupling, whose lowering of a heavy atom would put deposition further downhill. No rate or simulation uses it. Against the tabulated enthalpies of 12 reductions of gaseous halides and oxides by H₂, the mean absolute error was 0.46 eV (20% of the mean size) in ωB97M-V, 0.55 (23%) in ωB97M(2) and 0.35 (15%) in CCSD(T). So ωB97M-V missed our pass mark (0.5 eV and 15%). On the 26 reactions by which the slabs' methods were checked, the mean absolute error was 0.72 eV (21% of the mean size) in ωB97M-V, 0.85 (25%) in ωB97M(2) and 0.32 (9.4%) in CCSD(T). On the 3 that burn ligands, the mean absolute error was 1.68 eV (2.7% of the mean size) in ωB97M-V, 1.68 (2.7%) in ωB97M(2) and 0.32 (2.1%) in CCSD(T) (on the 1 that gave a value). No scored case had Rh or Ir. The double hybrid ωB97M(2) can break down on Ni and Co complexes: it gives 4.0 eV for Ni(CO)4 → Ni + 4 CO, over twice CCSD(T)'s 1.9. No scored case had Co.", "enthalpy_at_25_°C_eV": {"ωB97M-V": -43.19, "ωB97M(2)": -41.93}}}, "doses": [{"dose": "CoCp2", "sum": "CoCp2(g) → Co(s) + 2 CCHCC* + 4 H2(g) + 2 C*", "steps": [{"step": "CoCp2(g) → CoCp2*", "rev-vdW-DF2": [-1.39, 0.0, 3.8, 3.7, 3.7], "r²SCAN+rVV10": [-1.31, 0.0, 3.8, 3.7, 3.7], "optB88-vdW": [-1.42, 0.0, 3.8, 3.7, 3.7], "RPBE": [-0.11, 0.0, -0.6, -0.5, -0.4]}, {"step": "CoCp2* → Co(cyclo[CCHCHCHCH])(Cp)* + H*", "rev-vdW-DF2": [-1.62, 0.27, 11.1, 11.3, 11.5], "r²SCAN+rVV10": [-1.8, 0.34, 10.3, 10.6, 10.9], "optB88-vdW": [-1.44, 0.4, 9.7, 10.2, 10.5], "RPBE": [-0.49, 0.69, 6.6, 7.6, 8.3], "bonds_at_the_saddle": "C–H 1.52 Å", "log10_prefactor": 13.7}, {"step": "Co(cyclo[CCHCHCHCH])(Cp)* → Co(Cp)* + cyclo[CCHCHCHCH]*", "rev-vdW-DF2": [0.67, 0.8, 4.9, 6.3, 7.4], "r²SCAN+rVV10": [0.78, 0.78, 5.6, 7.0, 7.9], "optB88-vdW": [0.64, 0.76, 5.3, 6.7, 7.6], "RPBE": [0.47, 0.68, 6.1, 7.4, 8.3], "bonds_at_the_saddle": "Co–C 2.89 Å", "log10_prefactor": 13.3}, {"step": "Co(Cp)* → Co* + (Cp)*", "rev-vdW-DF2": [0.11, 0.52, 7.3, 8.1, 8.6], "r²SCAN+rVV10": [0.1, 0.55, 7.0, 7.9, 8.5], "optB88-vdW": [0.24, 0.66, 5.8, 6.9, 7.6], "RPBE": [0.72, 1.23, -0.3, 1.8, 3.3], "bonds_at_the_saddle": "Co–C 2.63 Å", "log10_prefactor": 12.6}, {"step": "(Cp)* → CHCHCHCHCH*", "rev-vdW-DF2": [0.26, 0.79, 4.8, 6.2, 7.1], "r²SCAN+rVV10": [0.16, 0.94, 3.3, 4.9, 6.0], "optB88-vdW": [0.36, 0.86, 4.1, 5.6, 6.6], "RPBE": [0.47, 0.93, 3.3, 4.9, 6.1], "bonds_at_the_saddle": "C–C 2.02 Å", "log10_prefactor": 13.1}, {"step": "cyclo[CCHCHCHCH]* → CHCHCHCHC*", "rev-vdW-DF2": [-0.53, 0.38, 8.8, 9.4, 9.9], "r²SCAN+rVV10": [-0.41, 0.42, 8.3, 9.0, 9.5], "optB88-vdW": [-0.5, 0.46, 7.9, 8.7, 9.3], "RPBE": [-0.4, 0.49, 7.5, 8.4, 9.0], "bonds_at_the_saddle": "C–C 1.86 Å", "log10_prefactor": 12.7}, {"step": "CHCHCHCHCH* → CHCHCHCHC* + H*", "rev-vdW-DF2": [-0.18, 0.32, 10.5, 11.0, 11.4], "r²SCAN+rVV10": [0.11, 0.69, 6.6, 7.8, 8.6], "optB88-vdW": [-0.21, 0.32, 10.5, 11.0, 11.4], "RPBE": [-0.18, 0.37, 10.0, 10.6, 11.0], "bonds_at_the_saddle": "C–H 1.63 Å", "log10_prefactor": 13.9}, {"step": "CHCHCHCHC* → CHCHCCHC* + H*", "times": "2", "rev-vdW-DF2": [0.07, 0.57, 8.5, 9.3, 9.9], "r²SCAN+rVV10": [0.12, 0.66, 7.5, 8.5, 9.2], "optB88-vdW": [0.15, 0.66, 7.5, 8.5, 9.2], "RPBE": [0.22, 0.74, 6.7, 7.8, 8.6], "bonds_at_the_saddle": "C–H 1.63 Å", "log10_prefactor": 14.3}, {"step": "CHCHCCHC* → CHCCHC* + CH*", "times": "2", "rev-vdW-DF2": [0.11, 1.13, 1.8, 3.9, 5.3], "r²SCAN+rVV10": [0.35, 1.35, -0.5, 1.9, 3.6], "optB88-vdW": [0.16, 1.21, 1.0, 3.2, 4.7], "RPBE": [0.17, 1.21, 0.9, 3.1, 4.7], "bonds_at_the_saddle": "C–C 1.97 Å", "log10_prefactor": 13.8}, {"step": "CHCCHC* → CCHCC* + H*", "times": "2", "rev-vdW-DF2": [0.37, 1.17, 2.4, 4.4, 5.8], "r²SCAN+rVV10": [0.25, 1.31, 0.9, 3.1, 4.7], "optB88-vdW": [0.38, 1.19, 2.2, 4.2, 5.6], "RPBE": [0.41, 1.26, 1.5, 3.6, 5.1], "bonds_at_the_saddle": "C–H 1.69 Å", "log10_prefactor": 14.7}, {"step": "CH* → C* + H*", "times": "2", "rev-vdW-DF2": [0.28, 1.03, 3.3, 5.1, 6.3], "r²SCAN+rVV10": [0.4, 1.22, 1.3, 3.4, 4.9], "optB88-vdW": [0.33, 1.09, 2.7, 4.5, 5.9], "RPBE": [0.44, 1.2, 1.6, 3.6, 5.1], "bonds_at_the_saddle": "C–H 1.66 Å", "log10_prefactor": 14.2}, {"step": "2 H* → H2*, with no saddle by assumption", "times": "4", "note": "Many starts of H2* fell apart as they relaxed on the learned potential PET-MAD, so the simulation lets it split and rejoin with no saddle, beside any path that has one. DFT didn't test that.", "reaction_energy_eV": {"rev-vdW-DF2": 0.81, "r²SCAN+rVV10": 0.94, "optB88-vdW": 0.78, "RPBE": 0.78}}, {"step": "H2* → H2(g)", "times": "4", "rev-vdW-DF2": [0.29, 0.29, 11.6, 12.0, 12.3], "r²SCAN+rVV10": [0.34, 0.34, 11.0, 11.6, 11.9], "optB88-vdW": [0.22, 0.22, 12.4, 12.7, 12.9], "RPBE": [0.02, 0.02, 13.0, 13.1, 13.1], "log10_prefactor": 14.6}, {"step": "Co* → Co(s)", "reaction_energy_eV": {"rev-vdW-DF2": -1.03, "r²SCAN+rVV10": -0.95, "optB88-vdW": -0.98, "RPBE": -0.94}}]}, {"dose": "O2", "sum": "2 CCHCC* + 10 O2(g) + 2 C* → 10 CO2(g) + H2(g)", "steps": [{"step": "CCHCC* → CHC* + C2*", "times": "2", "rev-vdW-DF2": [0.23, 1.18, 1.1, 3.3, 4.8], "r²SCAN+rVV10": [0.07, 1.17, 1.2, 3.4, 4.9], "optB88-vdW": [0.24, 1.2, 0.9, 3.1, 4.6], "RPBE": [0.28, 1.25, 0.4, 2.7, 4.3], "bonds_at_the_saddle": "C–C 1.99 Å", "log10_prefactor": 13.7}, {"step": "O2(g) → O2*", "times": "10", "rev-vdW-DF2": [-0.83, 0.0, 5.2, 5.1, 5.1], "r²SCAN+rVV10": [-0.85, 0.0, 5.2, 5.1, 5.1], "optB88-vdW": [-0.87, 0.0, 5.2, 5.1, 5.1], "RPBE": [-0.15, 0.0, 3.5, 3.3, 3.3]}, {"step": "O2* → 2 O*, with no saddle by assumption", "times": "10", "note": "Many starts of O2* fell apart as they relaxed on the learned potential PET-MAD, so the simulation lets it split and rejoin with no saddle, beside any path that has one. DFT didn't test that.", "reaction_energy_eV": {"rev-vdW-DF2": -4.69, "r²SCAN+rVV10": -4.82, "optB88-vdW": -4.71, "RPBE": -4.36}}, {"step": "CHC* + O* → CHCO*", "times": "2", "rev-vdW-DF2": [0.42, 1.87, -6.5, -3.1, -0.6], "r²SCAN+rVV10": [0.45, 2.01, -8.1, -4.3, -1.7], "optB88-vdW": [0.45, 1.89, -6.7, -3.3, -0.8], "RPBE": [0.21, 1.84, -6.2, -2.8, -0.4], "bonds_at_the_saddle": "C–O 1.80 Å", "log10_prefactor": 13.4}, {"step": "CHCO* → CO* + CH*", "times": "2", "rev-vdW-DF2": [-0.47, 0.44, 8.9, 9.7, 10.2], "r²SCAN+rVV10": [-0.01, 0.66, 6.5, 7.7, 8.5], "optB88-vdW": [-0.53, 0.42, 9.1, 9.8, 10.3], "RPBE": [-0.51, 0.37, 9.6, 10.3, 10.7], "bonds_at_the_saddle": "C–C 1.76 Å", "log10_prefactor": 13.5}, {"step": "C2* + O* → CCO*", "times": "2", "rev-vdW-DF2": [-0.07, 1.82, -6.0, -2.6, -0.3], "r²SCAN+rVV10": [0.1, 2.09, -8.9, -5.0, -2.3], "optB88-vdW": [-0.12, 1.86, -6.3, -2.9, -0.5], "RPBE": [-0.59, 1.84, -6.2, -2.8, -0.4], "bonds_at_the_saddle": "C–O 1.77 Å", "log10_prefactor": 13.4}, {"step": "CCO* → CO* + C*", "times": "2", "rev-vdW-DF2": [-0.18, 0.66, 6.0, 7.2, 8.0], "r²SCAN+rVV10": [0.4, 1.04, 1.9, 3.8, 5.1], "optB88-vdW": [-0.12, 0.72, 5.4, 6.6, 7.5], "RPBE": [0.2, 0.88, 3.6, 5.2, 6.3], "bonds_at_the_saddle": "C–C 1.79 Å", "log10_prefactor": 12.9}, {"step": "CH* + O* → HCO*", "times": "2", "rev-vdW-DF2": [0.82, 1.47, -2.3, 0.4, 2.4], "r²SCAN+rVV10": [0.61, 1.36, -1.2, 1.3, 3.1], "optB88-vdW": [0.83, 1.5, -2.7, 0.1, 2.1], "RPBE": [0.67, 1.46, -2.2, 0.5, 2.4], "bonds_at_the_saddle": "C–O 1.78 Å", "log10_prefactor": 13.3}, {"step": "HCO* → CO* + H*", "times": "2", "rev-vdW-DF2": [-1.08, 0.18, 11.8, 12.1, 12.3], "r²SCAN+rVV10": [-1.0, 0.28, 10.7, 11.2, 11.5], "optB88-vdW": [-1.05, 0.18, 11.8, 12.0, 12.3], "RPBE": [-1.19, 0.15, 12.1, 12.3, 12.5], "bonds_at_the_saddle": "C–H 1.12 Å", "log10_prefactor": 13.6}, {"step": "C* + O* → CO*", "times": "4", "rev-vdW-DF2": [-0.54, 1.74, -5.0, -1.8, 0.5], "r²SCAN+rVV10": [-0.79, 1.6, -3.5, -0.6, 1.5], "optB88-vdW": [-0.55, 1.76, -5.2, -1.9, 0.4], "RPBE": [-0.97, 1.66, -4.1, -1.0, 1.1], "bonds_at_the_saddle": "C–O 1.80 Å", "log10_prefactor": 13.5}, {"step": "CO* + O* → CO2*", "times": "10", "rev-vdW-DF2": [1.2, 1.43, -2.2, 0.5, 2.4], "r²SCAN+rVV10": [1.07, 1.16, 0.7, 2.8, 4.4], "optB88-vdW": [1.15, 1.41, -2.0, 0.6, 2.5], "RPBE": [0.49, 1.3, -0.8, 1.6, 3.3], "bonds_at_the_saddle": "O–C 1.59 Å", "log10_prefactor": 13.0}, {"step": "CO2* → CO2(g)", "times": "10", "rev-vdW-DF2": [0.16, 0.16, 12.5, 12.6, 12.7], "r²SCAN+rVV10": [0.23, 0.23, 11.7, 12.0, 12.1], "optB88-vdW": [0.21, 0.21, 11.9, 12.1, 12.3], "RPBE": [-0.07, 0.0, 13.0, 13.1, 13.1], "log10_prefactor": 14.0}, {"step": "2 H* → H2*, with no saddle by assumption", "values": "as above"}, {"step": "H2* → H2(g)", "values": "as above"}]}]}, "competing_reactions": {"fastest_steps_of_each_reactant_and_ligand": {"CoCp2*": [{"step": "CoCp2* → Co(cyclo[CCHCHCHCH])(Cp)* + H*", "values": "as above"}, {"step": "CoCp2* + O* → Co(cyclo[CCHCHCHCH])(Cp)* + OH*", "rev-vdW-DF2": [-1.31, 0.79, 5.3, 6.5, 7.4], "r²SCAN+rVV10": [-1.68, 0.53, 8.2, 8.9, 9.4], "optB88-vdW": [-1.15, 0.9, 4.1, 5.6, 6.6], "RPBE": [-0.24, 1.11, 1.9, 3.7, 5.0], "bonds_at_the_saddle": "C–H 1.43 Å, H–O 1.30 Å", "log10_prefactor": 13.5}, {"step": "CoCp2* → CoCp2(g)", "rev-vdW-DF2": [1.39, 1.39, 3.7, 6.0, 7.7], "r²SCAN+rVV10": [1.31, 1.31, 4.5, 6.7, 8.3], "optB88-vdW": [1.42, 1.42, 3.4, 5.8, 7.4], "RPBE": [0.11, 0.11, 13.0, 13.1, 13.1], "log10_prefactor": 18.3}], "O2*": [{"step": "O2* → 2 O*", "note": "Its lowest proposed path had no saddle. Any further barrier is the height of a pose on that path over the lowest one.", "rev-vdW-DF2": [-4.69, 0.0, 13.0, 13.1, 13.1], "r²SCAN+rVV10": [-4.82, 0.0, 13.0, 13.1, 13.1], "optB88-vdW": [-4.71, 0.0, 13.0, 13.1, 13.1], "RPBE": [-4.36, 0.0, 13.0, 13.1, 13.1], "log10_prefactor": 13.1}, {"step": "O2* → O2(g)", "rev-vdW-DF2": [0.83, 0.83, 7.4, 8.8, 9.8], "r²SCAN+rVV10": [0.85, 0.85, 7.2, 8.7, 9.7], "optB88-vdW": [0.87, 0.87, 7.0, 8.5, 9.5], "RPBE": [0.15, 0.15, 13.0, 13.1, 13.1], "log10_prefactor": 16.1}], "CH3OH*": [{"step": "CH3OH* → CH3OH(g)", "rev-vdW-DF2": [0.57, 0.57, 10.5, 11.3, 11.9], "r²SCAN+rVV10": [0.7, 0.7, 9.1, 10.2, 10.9], "optB88-vdW": [0.61, 0.61, 10.0, 11.0, 11.6], "RPBE": [0.0, 0.0, 13.0, 13.1, 13.1], "log10_prefactor": 16.4}, {"step": "CH3OH* → CH3O* + H*", "rev-vdW-DF2": [-0.81, 0.79, 6.4, 7.6, 8.4], "r²SCAN+rVV10": [-1.05, 0.79, 6.4, 7.6, 8.4], "optB88-vdW": [-0.78, 0.85, 5.9, 7.1, 8.0], "RPBE": [-0.53, 0.97, 4.6, 6.1, 7.1], "bonds_at_the_saddle": "O–H 1.30 Å", "log10_prefactor": 14.6}, {"step": "CH3OH* → CH2OH* + H*", "rev-vdW-DF2": [0.03, 0.86, 4.4, 5.7, 6.7], "r²SCAN+rVV10": [-0.05, 0.94, 3.6, 5.0, 6.1], "optB88-vdW": [0.16, 0.97, 3.3, 4.8, 5.9], "RPBE": [0.41, 1.14, 1.5, 3.3, 4.6], "bonds_at_the_saddle": "C–H 1.52 Å", "log10_prefactor": 13.3}], "(Cp)*": [{"step": "(Cp)* → CHCHCHCHCH*", "values": "as above"}, {"step": "(Cp)* → cyclo[CCHCHCHCH]* + H*", "rev-vdW-DF2": [0.62, 1.12, 3.0, 4.9, 6.2], "r²SCAN+rVV10": [0.69, 1.36, 0.4, 2.7, 4.4], "optB88-vdW": [0.66, 1.16, 2.5, 4.5, 5.8], "RPBE": [0.69, 1.21, 2.0, 4.0, 5.5], "bonds_at_the_saddle": "C–H 1.81 Å", "log10_prefactor": 14.7}, {"step": "(Cp)* + O* → cyclo[CCHCHCHCH]* + OH*", "rev-vdW-DF2": [0.93, 1.4, -0.5, 1.8, 3.5], "r²SCAN+rVV10": [0.81, 1.21, 1.5, 3.5, 5.0], "optB88-vdW": [0.95, 1.45, -1.1, 1.4, 3.2], "RPBE": [0.93, 1.43, -0.8, 1.6, 3.3], "bonds_at_the_saddle": "C–H 1.54 Å, H–O 1.16 Å", "log10_prefactor": 14.2}]}, "the_precursor_alone": {"about": "One dose and purge of the precursor on the clean face at 400 °C, in rev-vdW-DF2's simulation.", "gases_given_off_less_taken_up_per_nm2": {"H2(g)": 6.7, "CoCp2(g)": -1.6, "C2H2(g)": 0.017}, "left_on_each_nm2": {"C*": 4.5, "CCHCC*": 3.0}, "one_of_its_routes": "CoCp2(g) → Co(s) + 2 CCHCC* + 4 H2(g) + 2 C*", "steps": [{"step": "CoCp2(g) → CoCp2*", "values": "as above"}, {"step": "CoCp2* → Co(cyclo[CCHCHCHCH])(Cp)* + H*", "values": "as above"}, {"step": "Co(cyclo[CCHCHCHCH])(Cp)* → Co(Cp)* + cyclo[CCHCHCHCH]*", "values": "as above"}, {"step": "Co(Cp)* → Co* + (Cp)*", "values": "as above"}, {"step": "(Cp)* → CHCHCHCHCH*", "values": "as above"}, {"step": "cyclo[CCHCHCHCH]* → CHCHCHCHC*", "values": "as above"}, {"step": "CHCHCHCHCH* → CHCHCHCHC* + H*", "values": "as above"}, {"step": "CHCHCHCHC* → CCHCHCHC* + H*", "times": "2", "rev-vdW-DF2": [-0.33, 0.26, 11.5, 11.9, 12.1], "r²SCAN+rVV10": [-0.3, 0.42, 9.8, 10.4, 10.9], "optB88-vdW": [-0.4, 0.25, 11.6, 11.9, 12.2], "RPBE": [-0.6, 0.25, 11.6, 11.9, 12.1], "bonds_at_the_saddle": "C–H 1.60 Å", "log10_prefactor": 14.1}, {"step": "CCHCHCHC* → CCHCCHC* + H*", "times": "2", "rev-vdW-DF2": [0.49, 0.98, 3.8, 5.4, 6.5], "r²SCAN+rVV10": [0.73, 1.3, 0.4, 2.6, 4.1], "optB88-vdW": [0.69, 1.2, 1.5, 3.5, 4.8], "RPBE": [1.01, 1.53, -2.0, 0.6, 2.4], "bonds_at_the_saddle": "C–H 1.63 Å", "log10_prefactor": 14.0}, {"step": "CCHCCHC* → CCHC* + CHC*", "times": "2", "rev-vdW-DF2": [0.32, 1.21, 1.0, 3.2, 4.7], "r²SCAN+rVV10": [0.24, 1.17, 1.5, 3.6, 5.1], "optB88-vdW": [0.35, 1.25, 0.6, 2.9, 4.5], "RPBE": [0.33, 1.27, 0.4, 2.7, 4.3], "bonds_at_the_saddle": "C–C 2.08 Å", "log10_prefactor": 13.8}, {"step": "CCHC* → CHC* + C*", "times": "2", "rev-vdW-DF2": [0.11, 1.08, 2.3, 4.3, 5.6], "r²SCAN+rVV10": [0.18, 1.13, 1.8, 3.8, 5.3], "optB88-vdW": [0.13, 1.1, 2.1, 4.1, 5.5], "RPBE": [0.26, 1.2, 1.0, 3.2, 4.7], "bonds_at_the_saddle": "C–C 2.02 Å", "log10_prefactor": 13.7}, {"step": "CHC* → C2* + H*", "times": "2", "rev-vdW-DF2": [0.48, 1.22, 1.7, 3.8, 5.3], "r²SCAN+rVV10": [0.34, 1.28, 1.1, 3.3, 4.9], "optB88-vdW": [0.49, 1.25, 1.4, 3.5, 5.1], "RPBE": [0.53, 1.31, 0.8, 3.1, 4.7], "bonds_at_the_saddle": "C–H 1.69 Å", "log10_prefactor": 14.6}, {"step": "CHC* + C2* → CCHCC*", "times": "2", "rev-vdW-DF2": [-0.23, 0.95, 2.9, 4.7, 5.9], "r²SCAN+rVV10": [-0.07, 1.1, 1.3, 3.3, 4.8], "optB88-vdW": [-0.24, 0.97, 2.7, 4.5, 5.8], "RPBE": [-0.28, 0.98, 2.6, 4.4, 5.7], "bonds_at_the_saddle": "C–C 1.99 Å", "log10_prefactor": 13.0}, {"step": "2 H* → H2*, with no saddle by assumption", "times": "4", "values": "as above"}, {"step": "H2* → H2(g)", "times": "4", "values": "as above"}, {"step": "Co* → Co(s)", "values": "as above"}]}, "by_thermodynamics": {"about": "Each reactant's most favourable overall reaction by itself or with the film, whatever its rate, among the calculated solids and this network's gases, by rev-vdW-DF2's free energy at 300 °C.", "CoCp2": {"reaction": "CoCp2(g) → Co(s) + 15/2 C(s) + 5/2 CH4(g)", "electronic energy, and free energy at 200, 300 and 400 °C with each gas at 1 bar, in eV": {"rev-vdW-DF2": [-4.98, -5.65, -5.78, -5.89], "r²SCAN+rVV10": [-5.1, -5.76, -5.89, -6.0], "optB88-vdW": [-5.12, -5.78, -5.91, -6.03], "RPBE": [-3.95, -4.61, -4.74, -4.86]}, "agreement": "The functionals agree on the sign at 300 °C, where they differ by up to 1.17 eV, or 21% of its mean size."}, "O2": {"reaction": "3/2 Co(s) + O2(g) → 1/2 Co3O4(s)", "electronic energy, and free energy at 200, 300 and 400 °C with each gas at 1 bar, in eV": {"rev-vdW-DF2": [-4.09, -3.09, -2.89, -2.7], "r²SCAN+rVV10": [-5.02, -4.02, -3.82, -3.63], "optB88-vdW": [-4.46, -3.46, -3.26, -3.07], "RPBE": [-3.03, -2.03, -1.83, -1.63]}, "agreement": "The functionals agree on the sign at 300 °C, where they differ by up to 1.99 eV, or 67% of its mean size."}, "CH3OH": {"reaction": "CH3OH(g) → 1/4 CO2(g) + 3/4 CH4(g) + 1/2 H2O(g)", "electronic energy, and free energy at 200, 300 and 400 °C with each gas at 1 bar, in eV": {"rev-vdW-DF2": [-0.68, -0.99, -1.04, -1.09], "r²SCAN+rVV10": [-0.7, -1.01, -1.06, -1.11], "optB88-vdW": [-0.68, -0.99, -1.04, -1.1], "RPBE": [-0.78, -1.09, -1.15, -1.2]}, "agreement": "The functionals agree on the sign at 300 °C, where they differ by up to 0.11 eV, or 10% of its mean size."}}, "decomposition_in_the_gas": {"method": "Single points in Gaussian bases in our DFT code, on PBE0-D3(BJ) structures, for the single steps that a search with the learned potential OrbMol-v2 found likeliest. Saddles have transition-state theory's rates, and bonds that break without one a ceiling, from rejoining at every collision. The rates are for 10 Pa of the vapour in 100 Pa of N2, and are forward ones alone, so less is lost where the products rejoin. Surfaces, chains and routes of several steps aren't counted, and can be far faster. Against 5 measured rates of silanes' and aluminium alkyls' eliminations at high pressure, the rates were off by a mean factor of 18.1 in ωB97M-V, 19.8 in PBE0-D3(BJ) and 86.0 in r²SCAN-D4. As free-energy barriers, in ωB97M-V, 8 differences between them of over 0.2 eV (0.68 on average) were 29% off, and 100% had the right sign. So ωB97M-V missed our pass mark (tenfold, with differences under 50% off and 85% right in sign). No transition metal's rate was checked, nor the slowing at low pressure. These rates aren't in the simulation.", "CoCp2": {"fastest_at_400_°C": "CoCp2 → CoCp + Cp", "doubts": ["Some of these results are doubtful; see the notes after them."], "log10 of a ceiling on the calculated channels' forward rate per second at 200, 300 and 400 °C": {"ωB97M-V": [-18.3, -11.6, -6.9], "PBE0-D3(BJ)": [-18.1, -11.4, -6.7], "r²SCAN-D4": [-22.8, -15.3, -10.0], "ωB97M(2)": [-30.3, -21.5, -15.3], "CCSD(T)": [-26.1, -18.1, -12.4]}, "notes_on_the_results": {"doubts": ["ωB97M-V's energy of CoCp2 → CoCp + Cp is 71 kJ/mol below CCSD(T)'s 435 (both electronic), so the main value is unsure.", "The energy of CoCp2 → CoCp + Cp by ωB97M(2) lies 68 kJ/mol outside the other functionals' 361 to 404 (all electronic). Either side may be wrong."]}}, "O2": {"fastest_at_400_°C": "O2 → 2 O", "log10 of a ceiling on the calculated channels' forward rate per second at 200, 300 and 400 °C": {"ωB97M-V": [-48.3, -38.7, -32.0], "PBE0-D3(BJ)": [-49.1, -39.4, -32.5], "r²SCAN-D4": [-51.4, -41.2, -34.1], "ωB97M(2)": [-47.9, -38.4, -31.7], "CCSD(T)": [-45.8, -36.6, -30.2]}}, "CH3OH": {"fastest_at_400_°C": "CH3OH → CH3 + OH", "log10 of a ceiling on the calculated channels' forward rate per second at 200, 300 and 400 °C": {"ωB97M-V": [-27.2, -20.1, -15.0], "PBE0-D3(BJ)": [-26.3, -19.3, -14.4], "r²SCAN-D4": [-24.5, -17.9, -13.2], "ωB97M(2)": [-27.5, -20.3, -15.2], "CCSD(T)": [-26.8, -19.7, -14.8]}}}}, "simulated_growth": {"about": "Simulated every 25 °C. Growth is the metal's atoms a nm² in the last cycle, and counts from 0.15. It's unlimited, as in chemical vapour deposition, if it's over 30 or if a dose of the precursor by itself still deposits over a quarter as much after 200 to 1,900 s of it, on the shared steps, which lack any traps or routes that this cycle's add. That deposit may then still be changing, by tenfold or more. What one reactant deposits otherwise is named at about that share, and etching is a net loss of the metal. Such rates assume an endless supply of gas. Self-limited growth needn't be saturated, since the cycle may clear the residues that stop a reactant by itself. A window is where growth is self-limited, the metal's share of the deposit is within 9 at.% of the film's, the precursor doesn't go on depositing with its residues, and no foreign solid is named. One is named only if it's favoured at the end of every dose (in unlimited growth, of the precursor's), among the elements and the incomplete set of compounds, nearly all binary, that were calculated. The face also has to hold over one atom a nm² of each of its foreign elements, even if only in whole ligands, so a solid may be favoured within a window too. Of several, the one that gains most for each of its atoms is named, though another may be more stable. Where the cycles swing, and no solid passes that test in all of them, one that passes it in over half of them is named. All four functionals put every checked deposition from a halide, a carbonyl or RuO4 too far uphill, by about half of its enthalpy's mean size, so a lack of growth, or etching, may be false even where they agree.", "doubt": "With no Hubbard U, rev-vdW-DF2 forms CoO from its elements with a static energy of -1.58 eV, 32% less in size than r²SCAN+rVV10's -2.33, so it may miss an oxide. The precursor's carbon has no sink in the model's main runs, so any that stays shuts the face, and limits the growth by assumption. A lack of deposition by the precursor alone, or a window's upper end, is therefore no sign that it's stable. In the other limit, if its carbon can also become graphite with no barrier, which may be too easy, the precursor alone first goes on depositing at 200 °C in rev-vdW-DF2. Only bare C atoms and chains become graphite, so any other fragments can jam the face, and delay that by over 100 K. CoO leaves as fast as its vapour pressure in the model allows at 650 °C in RPBE. That rate is an upper bound, and the pressure can be several powers of ten off, so any etching, onset or end of growth there is unsure. Near or below the simulated amounts of C*, DFT's layers rebuild the face or react, so their saturation is unsure, and a real face may go on reacting. Whether rev-vdW-DF2 has a window rests on which adsorbates are assumed to crowd each other.", "rev-vdW-DF2": {"outcomes": {"50 to 150 °C": "no growth of Co, with solid Co3O4 favoured", "175 °C": "self-limited growth, with solid C favoured", "200 to 650 °C": "self-limited growth"}, "°C": [100, 150, 200, 250, 300, 350, 400], "Co in a cycle": [0, 0, 1.6, 1.6, 1.6], "Co from the precursor alone, with no sink for its carbon": [0.0098, 0, 0, 0, 0, 0, 0], "Co from the precursor alone, if its residues can form solids, and its carbon graphite, with no barrier": [0.0098, 0, 0.82, 2.5, 12, 330, 4500], "C left in broken ligands by its first dose": [10, 15, 16, 16, 16, 16, 16], "at_150_°C_where_the_cycles_give_no_growth": {"left_on_each_nm2": {"O*": 17, "CoO(Cp)*": 2.9, "CCHCC*": 0.38}}}, "r²SCAN+rVV10": {"outcomes": {"50 to 175 °C": "no growth of Co, with solid Co3O4 favoured", "200 to 225 °C": "self-limited growth, with solid C favoured", "250 to 650 °C": "self-limited growth"}, "°C": [100, 150, 200, 250, 300, 350, 400], "Co in a cycle": [0, 0, 0.81], "Co from the precursor alone, with no sink for its carbon": [0, 0.0078, 0, 0, 0, 0, 0], "Co from the precursor alone, if its residues can form solids, and its carbon graphite, with no barrier": [0, 0.0078, 0, 3.3, 38, 400], "where_the_layer_swings_from_cycle_to_cycle_so_that_the_last_ones'_mean_is_given": "200 °C", "C left in broken ligands by its first dose": [9.5, 11, 16, 16, 16, 17, 17], "at_175_°C_where_the_cycles_give_no_growth": {"left_on_each_nm2": {"O*": 19, "CoO(Cp)*": 3.2}}}, "optB88-vdW": {"outcomes": {"50 to 200 °C": "no growth of Co, with solid Co3O4 favoured", "225 to 650 °C": "self-limited growth"}, "°C": [100, 150, 200, 250, 300, 350, 400], "Co in a cycle": [0, 0, 0, 1.6, 1.1, 0.93], "Co from the precursor alone, with no sink for its carbon": [0, 0, 0, 0, 0, 0, 0], "Co from the precursor alone, if its residues can form solids, and its carbon graphite, with no barrier": [0, 0, 0, 1.4, 4.7, 63, 670], "C left in broken ligands by its first dose": [11, 16, 16, 16, 16, 16, 16], "at_200_°C_where_the_cycles_give_no_growth": {"left_on_each_nm2": {"O*": 16, "CoO(Cp)*": 3.2}}}, "RPBE": {"outcomes": {"50 to 500 °C": "no growth of Co, with solid Co3O4 favoured", "525 to 650 °C": "no growth of Co"}, "°C": [100, 150, 200, 250, 300, 350, 400], "Co in a cycle": [0, 0, 0, 0, 0, 0, 0], "Co from the precursor alone, with no sink for its carbon": [0, 0, 0, 0, 0, 0, 0], "Co from the precursor alone, if its residues can form solids, and its carbon graphite, with no barrier": [0, 0, 0, 0, 0, 0, 0], "C left in broken ligands by its first dose": [0, 0, 0, 0, 0, 0, 0], "at_400_°C_where_the_cycles_give_no_growth": {"left_on_each_nm2": {"O*": 9.6}, "most_limiting_step": "None was confirmed. Making Co(Cp)* → Co* + (Cp)* ten times faster both ways raises the growth a few cycles later from 7.9e-05 to 0.00045, the most of 41 tried that pile up no residue, but that gain fades. Over the last 20 of 200 more cycles the mean growth is 0.00017 with that haste, and 0.00014 without. No other step was followed so long."}}, "rev-vdW-DF2, if every adsorbate crowds every other": {"50 to 75 °C": "no growth of Co, with solid Co3O4 favoured", "100 to 275 °C": "no growth of Co, with solid C favoured", "300 °C": "no growth of Co, with solid Co3O4 favoured", "325 to 375 °C": "self-limited growth, with solid C favoured", "400 to 650 °C": "no growth of Co, with solid Co3O4 favoured"}}, "one_simulated_cycle": {"about": "Cycle 3 of rev-vdW-DF2's simulation at 300 °C, on each nm². Only the largest amounts are given.", "doses": [{"dose": "CoCp2", "gases_given_off_less_taken_up": {"H2(g)": 6.2, "CoCp2(g)": -1.6}, "left_after_its_purge": {"C*": 4.0, "CCHCC*": 3.1}}, {"dose": "O2", "gases_given_off_less_taken_up": {"O2(g)": -24, "CO2(g)": 16, "H2(g)": 1.0, "H2O(g)": 0.54}, "left_after_its_purge": {"O*": 14}}, {"dose": "CH3OH", "gases_given_off_less_taken_up": {"H2(g)": 780, "CH3OH(g)": -390, "CO(g)": 370, "CO2(g)": 14, "H2O(g)": 1.1, "HCHO(g)": 0.12}, "left_after_its_purge": {"C*": 0.78}}]}, "simulated_window_up_to_400_°C": {"rev-vdW-DF2": "200 to 400 °C", "r²SCAN+rVV10": "250 to 400 °C", "optB88-vdW": "225 to 400 °C", "RPBE": "none", "agreement": "The functionals disagree on whether there is one.", "rev-vdW-DF2, if every adsorbate crowds every other": "none", "what the precursor's own deposition leaves of each window if its carbon can also become graphite with no barrier": {"rev-vdW-DF2": "none", "r²SCAN+rVV10": "none", "optB88-vdW": "225 °C"}, "caveat": "Within rev-vdW-DF2's window, a long dose of the precursor by itself favours solid C. It might go on decomposing on that solid, which the model can't show, so a real window may end far lower.", "solids_within_a_cycle": "At 300 °C rev-vdW-DF2 favours solid C after CoCp2, by 0.91 eV an atom; and Co3O4 after O2, by 0.73 eV an atom; and C after CH3OH, by 0.45 eV an atom. The model keeps such atoms on top, for another dose to remove, so a real film may be less pure, or that solid.", "self-limited growth, without the window's other conditions": {"rev-vdW-DF2": "175 to 400 °C", "r²SCAN+rVV10": "200 to 400 °C", "optB88-vdW": "225 to 400 °C", "RPBE": "none"}}}